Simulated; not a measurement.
{"formula": "Mg5WIr6", "space_group": "Immm", "property": "relaxed structure and formation energy", "method": {"name": "r²SCAN", "program": "our DFT code", "known_error": "On alloys and other crystals with few anions or none in our tests, it missed measured formation enthalpies by 0.05 eV per atom and volumes by 1.5% on average. Its competing phases and elements may have used any of our builds. Put on one zero, their energies agreed within 0.13 meV per atom in nine of ten, but about one magnetic run in fifty ended in another state."}, "notes": ["A learned potential took the relaxation's first steps, and DFT finished it. No distortion of lower symmetry was looked for, except any that an order of spins or orbitals brings, so the crystal may be unstable against one.", "The values with spin–orbit coupling rest on a further run, with no atom moved. All the others leave it out. In our tests on six compounds, our DFT code and VASP differed by 0.01 eV per atom on average in the coupling's effect on the formation energy.", "The hull is built from a list of measured and predicted phases of these elements, in the same method. Most of those were relaxed by a learned potential and then loosely by DFT, which in a few left the potential's cell as it was.", "In our tests the cohesive energies of 22 transition metals missed by 0.4 eV per atom on average, and a compound carries its elements' errors in proportion.", "The states at the Fermi level are averaged over about 0.1 eV.", "A label such as Mg1 counts that element's sites, in the structure's order.", "The formation energy is relative to hcp Mg, bcc W and fcc Ir.", "Our list of phases has no other structure of this formula, so none was compared."], "structure": {"cell": {"a": 4.379, "b": 6.197, "c": 13.072}, "sites": [["Mg", "2a", 0, 0, 0], ["Mg", "4i", 0, 0, 0.3288], ["Mg", "4j", 0.5, 0, 0.1666], ["W", "2d", 0.5, 0, 0.5], ["Ir", "4h", 0, 0.2405, 0.5], ["Ir", "8l", 0, 0.2553, 0.1623]], "relaxed_in": "r²SCAN", "before_relaxation": {"source": "a guess, made by putting other elements into another crystal's structure, and relaxing or resizing it with learned potentials", "space_group": "Immm", "cell": {"a": 4.381, "b": 6.209, "c": 13.098}, "sites": [["Mg", "2a", 0, 0, 0], ["Mg", "4i", 0, 0, 0.3275], ["Mg", "4j", 0.5, 0, 0.1659], ["W", "2d", 0.5, 0, 0.5], ["Ir", "4h", 0, 0.2359, 0.5], ["Ir", "8l", 0, 0.256, 0.1619]]}}, "values": {"formation_energy_eV_per_atom": -0.419, "energy_above_hull_meV_per_atom": 0, "cohesive_energy_eV_per_atom": 5.36, "band_gap_eV": 0.0, "states_at_fermi_level_per_eV_per_atom": 0.31, "unenhanced_sommerfeld_coefficient_mJ_per_K2_per_mol_of_atoms": 0.74, "density_g_per_cm3": 13.66, "volume_Å3_per_atom": 14.78, "magnetic_order": "none", "formation_energy_with_spin_orbit_eV_per_atom": -0.401, "band_gap_with_spin_orbit_eV": 0.0, "states_at_fermi_level_with_spin_orbit_per_eV_per_atom": 0.31, "dimensions_of_bonding": 3, "is_polar": false, "nearest_neighbours_Å": {"W–Ir": 2.61, "Mg–Ir": 2.65}, "neighbours": {"Mg1": "8 Ir (4 at 2.65 and 4 at 2.72 Å), 4 Mg at 3.09 Å and 2 W at 3.10 Å", "Mg2": "8 Ir (4 at 2.67 and 4 at 2.69 Å) and 4 Mg (2 at 3.05 and 2 at 3.10 Å)", "Mg3": "8 Ir (6 at 2.70 and 2 at 2.71 Å) and 6 Mg (2 at 3.05, 2 at 3.09 and 2 at 3.10 Å)", "W": "8 Ir (4 at 2.61 and 4 at 2.65 Å) and 6 Mg (2 at 3.10 and 4 at 3.13 Å)", "Ir1": "2 W at 2.65 Å, 6 Mg (2 at 2.69, 2 at 2.71 and 2 at 2.72 Å) and 5 Ir (1 at 2.98 and 4 at 3.05 Å)", "Ir2": "1 W at 2.61 Å, 7 Mg at 2.65 to 2.70 Å and 3 Ir (1 at 3.03 and 2 at 3.05 Å)"}, "lowest_mixture_of_other_formulas": [{"formula": "Mg3WIr4", "space_group": "P4/mmm", "share_of_atoms": 0.667, "formation_energy_eV_per_atom": -0.421, "structure_is_by_analogy": true}, {"formula": "MgIr", "space_group": "Cmce", "share_of_atoms": 0.333, "formation_energy_eV_per_atom": -0.401, "structure_is_from": "the Materials Project"}], "energy_above_that_mixture_meV_per_atom": -4}, "notes_on_the_results": {"notes": ["The relaxed crystal is itself among the listed phases, one built by analogy with a form of Mg₅TaIr₆.", "No lower state came from starting with parallel spins."]}, "run_times": {"relaxation_and_ground_state": ["The learned potential PET-MAD, first guess at the structure, which DFT may not use (12 atoms): 16 s on 4 vCPUs (AMD EPYC).", "Our DFT code, r²SCAN single point, 5 runs (12 atoms): from 11 s (200 k-points, light settings) to 22 s (480 k-points) on 4 vCPUs (AMD EPYC), summing to 80 s.", "Our DFT code, r²SCAN relaxation, 2 runs (12 atoms): 7 s (192 k-points, 5 steps) and 15 s (480 k-points, 4 steps) on 16 vCPUs (AMD EPYC).", "Our DFT code, r²SCAN single point with band energies (12 atoms, 243 k-points, bands at 220 k-points): 14 s on 16 vCPUs (AMD EPYC).", "Our DFT code, r²SCAN single point with density of states (12 atoms, 135 k-points, 1,080-point k-mesh for the density of states): 14 s on 16 vCPUs (AMD EPYC).", "Our DFT code, r²SCAN+SOC single point with density of states (12 atoms, 135 k-points, 1,080-point k-mesh for the density of states): 35 s on 16 vCPUs (AMD EPYC).", "Together these used 29 vCPU-minutes."]}}